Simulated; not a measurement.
{"formula": "La6PdSb2", "space_group": "P-62m", "property": "electric field gradients and quadrupole couplings", "method": {"name": "r²SCAN+rVV10", "program": "our DFT code", "known_error": "These runs use our DFT code's usual PAW data, as the ground state did."}, "notes": ["The gradients are for atoms at rest. Vzz is the tensor's principal value of largest size. A coupling is the size of eQVzz/h, for the isotope's tabulated quadrupole moment Q (Stone, IAEA, INDC(NDS)-0833, 2021). A site's number counts its element's sites in the structure's order.", "Spin–orbit coupling is left out, which can move the gradients at and beside Sb. In our tests it moved some heavy elements' by next to nothing, and Bi's in Bi₂Se₃ by over half.", "The remaining notes are on the crystal's structure and ground state.", "r²SCAN+rVV10 can give a metal moments that are too large, or that the real one lacks, and can choose the wrong order."], "caution": "Some of these results are doubtful; see the notes after them.", "structure": {"cell": {"a": 8.769, "c": 4.238}, "sites": [["La", "3f", 0.4147, 0, 0], ["La", "3g", 0.7544, 0, 0.5], ["Pd", "1a", 0, 0, 0], ["Sb", "2d", "1/3", "2/3", 0.5]], "relaxed_in": "r²SCAN+rVV10", "starting_structure": "a calculated one from the Alexandria database"}, "values": {"sites": {"La1": {"Vzz_1e21_V_per_m2": 13.2, "asymmetry": 0.15, "isotope": "139La", "quadrupole_coupling_size_MHz": 65.7, "highest_NQR_line_MHz": 14.0}, "La2": {"Vzz_1e21_V_per_m2": -3.27, "asymmetry": 0.74, "isotope": "139La", "quadrupole_coupling_size_MHz": 16.3, "highest_NQR_line_MHz": 3.29}, "Pd": {"Vzz_1e21_V_per_m2": 11.4, "asymmetry": 0.1, "isotope": "105Pd", "quadrupole_coupling_size_MHz": 181, "highest_NQR_line_MHz": 54.3}, "Sb": {"Vzz_1e21_V_per_m2": 0.85, "asymmetry": 0.4, "Vzz_axis": "at right angles to c", "isotope": "121Sb", "quadrupole_coupling_size_MHz": 11.2, "highest_NQR_line_MHz": 3.26}}}, "ground_state": {"method": "r²SCAN+rVV10", "program": "our DFT code", "energy_above_hull_meV_per_atom": 36, "magnetic_order": "ferrimagnetic"}, "notes_on_the_results": {"notes": ["The gradient at Pd is what is left of large parts that cancel. In our repeats of gradients over 0.3 × 10²¹ V/m² that passed our other checks, our DFT code's and VASP's sizes differed by over a quarter at 3 of 36 sites of Pd.", "At La1, La2 and Pd, a coarser mesh of k-points may change the gradient by up to a quarter, or by 0.04 × 10²¹ V/m² where it is small.", "The gradients are those of the magnetic state, whose order, uneven filling of the orbitals or slight distortion can give a site a gradient or an asymmetry that the structure's symmetry forbids. Where it makes a site's atoms differ, the largest is given. Vzz runs from +12.3 to +13.2 at La1 and from −3.27 to +2.84 at La2. An NQR line leaves out the hyperfine field of that order, which would split it.", "The remaining notes are on the crystal's structure and ground state.", "In its magnetic order, a distortion shifts atoms by up to 0.02 Å, which is averaged out in the structure that is given."]}, "run_times": {"this_property": ["Our DFT code, r²SCAN+rVV10 single point with electric field gradients (9 atoms, 1,440 k-points, spin-polarised): 15 min on 16 vCPUs (Intel Xeon).", "Our DFT code, r²SCAN+rVV10 single point with electric field gradients on a coarser k-mesh as a check (9 atoms, 660 k-points, spin-polarised): 3.1 min on 16 vCPUs (Intel Xeon).", "Together these used 4.7 vCPU-hours."]}}